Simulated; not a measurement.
{"formula": "La6SiSb2S3", "space_group": "C2/m", "property": "Mössbauer parameters", "of": {"nucleus": "121Sb"}, "method": {"name": "r²SCAN+rVV10", "program": "dft", "known_error": "In our tests its isomer shifts missed 16 measured ones by 0.5 mm/s on average, and its quadrupole couplings missed 83 measured ones of various elements, three of them Sb's, by 10% in the median."}, "notes": ["The parameters are for atoms at rest. Velocities are for the γ ray of 37.13 keV. The coupling is eQVzz, for the ground level's tabulated quadrupole moment Q of −543 mb (Stone, IAEA, INDC(NDS)-0833, 2021).", "The isomer shift is against InSb, from the density at the nucleus by a straight line that is fitted to the measured shifts of 16 sites. In our tests that line put InSb itself at +0.47 mm/s, and not at zero. How well it ranks similar crystals hasn't been tested.", "Spin–orbit coupling is left out, which can move the gradients at and beside Sb. In our tests it moved some heavy elements' by next to nothing, and Bi's in Bi₂Se₃ by over half."], "caution": "Some of these results are doubtful; see the notes after them.", "structure": {"cell": {"a": 18.92, "b": 4.377, "c": 8.692, "beta": 102.17}, "sites": [["La", "4i", 0.1643, 0, 0.0696], ["La", "4i", 0.1609, 0, 0.5945], ["La", "4i", 0.5036, 0, 0.7568], ["Si", "2a", 0, 0, 0], ["Sb", "4i", 0.3324, 0, 0.6649], ["S", "2c", 0, 0, 0.5], ["S", "4i", 0.3325, 0, 0.166]], "relaxed_in": "r²SCAN+rVV10", "starting_structure": "a guess, made by putting other elements into a known structure and scaling its cell"}, "values": {"sites": {"Sb": {"isomer_shift_mm_per_s": 1.12, "quadrupole_coupling_mm_per_s": -0.86, "Vzz_1e21_V_per_m2": 1.96, "asymmetry": 0.66, "Vzz_axis": "at 50° to its shortest bond (to La)"}}}, "ground_state": {"method": "r²SCAN+rVV10", "program": "dft", "energy_above_hull_meV_per_atom": 56, "magnetic_order": "none"}, "notes_on_the_results": {"notes": ["At Sb, a coarser mesh of k-points changes the quadrupole coupling by 0.05 mm/s.", "By Löwdin's projections, Sb's valence shell holds 1.50 s and 3.85 p electrons, of which the p orbital along the axis of Vzz holds 1.29 electrons, and the two across it 1.28 each on average. These counts move charge from anions to cations, so they compare only between sites with like neighbours, and to about 0.03 electron. In our tests an imbalance of under 0.2 electron followed the gradient poorly. In a few test crystals an s electron was worth about −19 mm/s of shift, and a p electron +1."]}, "run_times": {"this_property": ["r²SCAN+rVV10 single point with electric field gradients, 2 runs (12 atoms): 17 s (288 k-points) and 27 s (648 k-points) on 16 vCPUs (AMD EPYC).", "r²SCAN+rVV10 single point (12 atoms, 288 k-points): 27 s on 16 vCPUs (AMD EPYC).", "Together these used 19 vCPU-minutes."]}}